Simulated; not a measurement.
{"material": "amorphous As₃₂Sb₁₆Se₅₂", "family": "chalcogenide glasses", "design": {"Ge": 0, "As": 32, "Sb": 16, "Si": 0, "Ga": 0, "chalcogens": {"Se": 100}}, "nominal_atomic_percent": {"As": 32, "Sb": 16, "Se": 52.0}, "method": "One small cell of this glass, which a learned potential quenched from the melt. r²SCAN-D3 in the DFT code relaxed the atoms without spin, in a cell whose volume the potential had set, and HSE06 was run on the result. A gap lies between a cell's highest filled and lowest empty levels at Γ. The gap without tail states leaves about four orbitals per hundred atoms out of each band. The formation energy is from the elements' crystals, with no correction. The quench is many orders of magnitude faster than any real melt's, and the glass has no hydrogen or pores, so a deposited film may be denser or lighter. This composition may crystallise or unmix when it is really melted. In tests r²SCAN-D3 lowered the potential's resting cells by 20 to 75 meV/atom, so the potential's structures are approximate. No glass with Sb and without Ge was compared with measurements. In such selenides this potential has given Sb four Se at 2.72 Å, where measured Ge–Ga–Sb–Se glasses have three at 2.58 Å, so this network may be its artefact.", "check_against_measurements": "None of these values has been checked against measurements.", "atoms_in_the_cell": {"As": 27, "Sb": 13, "Se": 43}, "shows_crystalline_order": false, "formation_energy_ev_per_atom": -0.054, "r2scan_gap_ev": 1.136, "r2scan_gap_without_tail_states_ev": 1.462, "hse06_gap_ev": 1.555, "hse06_gap_without_tail_states_ev": 1.892, "relaxation": {"converged": true, "steps": 21, "energy_change_ev": -2.087, "largest_force_left_ev_per_angstrom": 0.047}, "structure_from_the_learned_potential": {"cubic_cell_side_angstrom": 13.622, "positions_angstrom": {"As": [[2.675, 5.743, 7.394], [5.841, 0.395, 8.427], [8.385, 4.765, 2.596], [3.207, 4.716, 5.185], [13.498, 5.814, 12.329], [13.545, 7.094, 5.318], [7.415, 1.564, 6.659], [1.366, 11.931, 2.882], [3.962, 0.634, 2.637], [11.919, 2.887, 11.991], [7.034, 11.049, 11.074], [4.082, 2.741, 6.423], [10.755, 2.496, 1.653], [8.026, 2.723, 13.086], [10.098, 6.085, 5.478], [12.734, 0.043, 10.629], [11.724, 13.01, 8.404], [12.301, 7.238, 0.416], [9.871, 6.733, 3.046], [4.588, 13.236, 13.002], [2.119, 13.221, 12.362], [6.282, 2.756, 11.285], [9.497, 4.467, 10.771], [7.701, 5.081, 0.192], [2.699, 9.416, 4.726], [4.493, 1.854, 0.537], [0.268, 5.21, 6.922]], "Sb": [[8.892, 9.106, 7.081], [8.279, 10.846, 1.468], [6.324, 7.582, 11.353], [11.885, 12.481, 1.075], [2.003, 6.864, 2.833], [6.114, 8.173, 3.056], [4.176, 9.912, 9.357], [0.256, 10.697, 10.56], [10.788, 0.851, 5.324], [12.703, 6.923, 9.962], [6.324, 11.683, 5.277], [2.001, 7.483, 12.35], [4.352, 5.147, 0.55]], "Se": [[10.338, 5.998, 9.17], [6.229, 5.558, 3.345], [11.886, 5.654, 2.232], [7.255, 0.459, 4.538], [7.568, 8.406, 0.862], [2.412, 11.813, 5.075], [12.791, 10.902, 8.077], [7.406, 0.931, 10.162], [4.93, 9.91, 11.945], [1.214, 8.695, 6.508], [1.918, 8.513, 9.875], [2.334, 12.571, 10.063], [12.938, 0.716, 6.822], [0.427, 8.532, 1.506], [10.657, 0.861, 11.526], [12.665, 12.02, 3.525], [7.953, 12.278, 12.897], [10.7, 10.163, 0.942], [11.857, 8.973, 11.237], [13.613, 2.276, 10.379], [1.922, 4.696, 1.368], [7.953, 6.842, 6.241], [4.061, 7.845, 1.367], [12.885, 2.189, 0.487], [8.438, 9.125, 11.023], [1.273, 11.15, 13.206], [1.578, 0.671, 2.392], [6.77, 1.84, 1.313], [4.745, 8.793, 5.743], [8.583, 10.417, 4.852], [5.602, 7.782, 8.872], [7.169, 4.696, 10.091], [6.729, 11.86, 7.866], [6.3, 3.671, 6.439], [9.822, 0.251, 1.847], [9.631, 2.457, 7.029], [9.643, 5.938, 12.724], [0.982, 3.807, 5.094], [4.509, 12.151, 1.528], [3.666, 5.589, 11.668], [11.303, 8.053, 6.207], [3.241, 3.67, 8.497], [11.745, 2.761, 3.833]]}}, "structure_relaxed_by_dft": {"cubic_cell_side_angstrom": 13.622, "positions_angstrom": {"As": [[2.439, 5.268, 7.098], [5.756, 0.441, 8.38], [8.231, 4.926, 2.573], [2.95, 4.248, 4.87], [13.548, 5.523, 12.52], [13.544, 6.803, 4.732], [7.233, 1.659, 6.661], [1.581, 12.068, 3.091], [4.421, 0.456, 2.747], [11.919, 2.907, 12.485], [7.324, 11.128, 10.998], [3.941, 2.38, 6.155], [10.564, 2.229, 1.95], [8.111, 2.872, 13.025], [10.288, 6.166, 5.433], [12.779, 0.137, 10.904], [11.768, 13.179, 8.661], [12.117, 6.982, 0.396], [9.824, 6.786, 3.033], [4.512, 13.071, 13.067], [2.047, 13.372, 12.72], [6.35, 2.913, 11.233], [9.652, 4.521, 10.719], [7.668, 5.239, 0.133], [2.696, 9.648, 4.793], [4.637, 1.7, 0.608], [0.076, 4.915, 6.359]], "Sb": [[8.688, 8.857, 7.112], [8.591, 10.936, 1.369], [6.374, 7.716, 11.323], [12.16, 12.52, 0.983], [1.975, 6.825, 2.918], [5.923, 8.396, 2.536], [4.294, 9.974, 8.944], [0.619, 10.917, 10.399], [10.671, 0.735, 5.674], [12.929, 6.485, 10.049], [6.104, 11.58, 5.292], [1.518, 7.77, 12.377], [4.164, 5.333, 0.201]], "Se": [[10.545, 6.012, 9.108], [6.142, 5.898, 3.24], [11.662, 5.428, 2.211], [7.567, 0.488, 4.699], [7.686, 8.546, 0.676], [2.34, 11.93, 5.438], [13.073, 11.245, 8.09], [7.236, 0.868, 10.219], [5.137, 10.072, 11.675], [0.986, 8.553, 6.102], [2.011, 8.822, 9.55], [2.495, 12.91, 10.331], [12.751, 1.209, 7.226], [0.341, 8.305, 1.449], [10.672, 0.92, 11.797], [12.878, 12.385, 3.491], [8.04, 12.36, 12.867], [10.962, 10.181, 0.819], [12.578, 8.688, 11.392], [0.039, 2.385, 10.908], [1.864, 4.727, 1.437], [8.066, 6.476, 6.398], [4.069, 7.904, 0.72], [12.817, 2.143, 1.038], [8.62, 9.134, 11.009], [1.207, 11.334, 0.009], [2.044, 0.763, 2.626], [6.958, 1.796, 1.181], [4.673, 9.183, 6.076], [8.239, 10.193, 4.855], [5.627, 7.749, 8.813], [7.353, 4.651, 9.894], [6.821, 11.985, 7.813], [6.022, 3.641, 6.218], [9.953, 13.552, 2.271], [9.364, 2.208, 7.465], [9.525, 6.169, 12.51], [0.76, 3.238, 4.756], [4.715, 11.951, 1.594], [3.443, 5.879, 11.434], [11.06, 8.344, 6.117], [2.827, 3.091, 8.155], [11.048, 2.859, 4.227]]}}, "run_times": ["a learned potential's quench at 0.5 K/ps in LAMMPS, 4 melts to a run, 4 runs (400 atoms): 4,442 to 5,007 s each on 4 vCPUs (Intel Xeon).", "a learned potential's quench of 6 small cells in LAMMPS (79 atoms): 240 s on 4 vCPUs (AMD EPYC).", "r²SCAN-D3 relaxation, 6 runs (79 to 83 atoms): 105 to 339 s each on 16 vCPUs (AMD EPYC, Intel Xeon).", "r²SCAN-D3 single point, 6 runs (79 to 83 atoms): 8 to 23 s each on 16 vCPUs (AMD EPYC, Intel Xeon).", "HSE06 single point, 6 runs (79 to 83 atoms): 28 to 52 s each on 16 vCPUs (AMD EPYC)."]}